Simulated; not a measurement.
{"formula": "Li2Ba2TeO6", "space_group": "R-3m", "property": "electric field gradients and quadrupole couplings", "method": {"name": "r²SCAN", "program": "dft", "known_error": "In our tests on 74 crystals, 83 quadrupole couplings of various elements lay typically 10% from the measured ones, and within 25% four times in five, though small ones can be far off."}, "notes": ["The gradients are for atoms at rest. Vzz is the tensor's principal value of largest size. A coupling is the size of eQVzz/h, for the isotope's tabulated quadrupole moment Q (Stone, IAEA, INDC(NDS)-0833, 2021).", "Spin–orbit coupling is left out, which can move the gradients at and beside Te. In our tests it moved some heavy elements' by next to nothing, and Bi's in Bi₂Se₃ by over half.", "The remaining notes are on the crystal's structure and ground state.", "The gap in r²SCAN is typically 20 to 30% too narrow, by our tests."], "values": {"sites": {"Li": {"Vzz_1e21_V_per_m2": 0.55, "asymmetry": 0.0, "Vzz_axis": "along c", "isotope": "7Li", "quadrupole_coupling_size_MHz": 0.531, "highest_NQR_line_MHz": 0.265}, "Ba": {"Vzz_1e21_V_per_m2": 7.23, "asymmetry": 0.0, "isotope": "137Ba", "quadrupole_coupling_size_MHz": 41.3, "highest_NQR_line_MHz": 20.6}, "Te": {"Vzz_1e21_V_per_m2": -0.034, "asymmetry": 0.0}, "O": {"Vzz_1e21_V_per_m2": 10.0, "asymmetry": 0.04, "isotope": "17O", "quadrupole_coupling_size_MHz": 6.19, "highest_NQR_line_MHz": 1.86}}}, "structure": {"cell": {"a": 5.789, "c": 15.433}, "sites": [["Li", "6c", 0, 0, 0.4215], ["Ba", "6c", 0, 0, 0.2321], ["Te", "3a", 0, 0, 0], ["O", "18h", 0.1548, 0.8452, 0.0744]], "relaxed_in": "r²SCAN", "starting_structure": "a calculated one from the Alexandria database"}, "ground_state": {"method": "r²SCAN", "program": "dft", "energy_above_hull_meV_per_atom": 4, "magnetic_order": "none"}, "run_times": {"this_property": ["r²SCAN single point with electric field gradients (11 atoms, 320 k-points): 11 s on 4 vCPUs (Intel Xeon)."]}}